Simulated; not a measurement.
{"formula": "Y4CAsS2", "space_group": "I4/mmm", "property": "orbital make-up of the electronic states", "method": {"name": "r²SCAN, with Löwdin's projections of the states", "program": "our DFT code", "known_error": "In our tests on 61 crystals, our DFT code and VASP agreed within 0.05 eV on a centre and 1 point on a share nine times in ten, but another choice of orbitals often changes a share by 10 to 60% of itself, and typically moves a centre by 0.1 eV, or by 0.3 for an early metal's d and 0.7 for a metal's p."}, "notes": ["Our DFT code projects the states on free atoms' orbitals, made orthogonal by Löwdin's method, and our own script averages over energy, so counts and shares are approximate.", "A shell's centre is the mean energy of the middle 80% of its filled states, over all its element's atoms, and its marks are the means around their 10% and 90% points. Its count includes its share of the bonds, so a formally empty shell has one too.", "Energies are from the Fermi level, and states are counted down to −17 eV. A shell may have gaps between its marks, so its centre is a mean and needn't be a level. Weight in a distant band can pull a mark far out, and the centre too.", "Densities of states are of both spins, and are converged to about 5%, except beside narrow peaks and in dips. Those at the Fermi level are averaged over about 0.1 eV, so beside a steep edge they take in its tail.", "The rest of the states lies in shells that aren't named, such as most elements' outer s, or in no orbital, as between the atoms. Most metals' empty p shells aren't projected on, so their neighbours' counts and shares take in part of that weight.", "The d shell of Y is wide enough to take in part of the neighbours' states, so its weight in the filled states and at the Fermi level can be too high."], "structure": {"cell": {"a": 5.547, "c": 10.938}, "sites": [["Y", "4c", 0, 0.5, 0], ["Y", "4e", 0, 0, 0.2233], ["C", "2a", 0, 0, 0], ["As", "2b", 0, 0, 0.5], ["S", "4d", 0, 0.5, 0.25]], "relaxed_in": "r²SCAN", "starting_structure": "a calculated one, made by putting other elements into a structure from the Materials Project or the Crystallography Open Database and relaxing it with the learned potential PET-OMat"}, "values": {"filled_shells": {"Y 4d": {"electrons_per_atom": 2.0, "centre_eV": null, "lower_mark_eV": null, "upper_mark_eV": -0.9}, "C 2p": {"electrons_per_atom": 3.4, "centre_eV": -1.81, "lower_mark_eV": -2.7, "upper_mark_eV": -1.2}, "As 4s": {"electrons_per_atom": 1.5, "centre_eV": -11.04, "lower_mark_eV": -11.3, "upper_mark_eV": -10.0}, "As 4p": {"electrons_per_atom": 4.0, "centre_eV": -2.85, "lower_mark_eV": -4.2, "upper_mark_eV": -1.6}, "S 3p": {"electrons_per_atom": 4.7, "centre_eV": -5.24, "lower_mark_eV": -6.0, "upper_mark_eV": -4.1}}, "states_at_the_fermi_level_per_eV_per_atom": 0.2, "mean_states_per_eV_per_atom_in_ranges_from_the_fermi_level": {"−1.5 to 0 eV": 0.2, "−0.3 to 0 eV": 0.19, "0 to 0.3 eV": 0.23, "0 to 1.5 eV": 0.34}, "shares_at_the_fermi_level_percent": {"Y 4d": 78, "C 2p": 6, "As 4p": 6, "S 3p": 4, "the rest": 6}, "states_at_the_fermi_level_per_eV_per_atom_of_its_element": {"Y 4d": 0.32, "C 2p": 0.1, "As 4s": 0.002, "As 4p": 0.098, "S 3p": 0.034}}, "ground_state": {"method": "r²SCAN", "program": "our DFT code", "energy_above_hull_meV_per_atom": 109, "magnetic_order": "none"}, "notes_on_the_results": {"notes": ["Part of Y 4d lies far down, among the s bands, which pull its lower mark down to −10.3 eV, and can pull its centre too, which comes out at −3.70 eV, so neither is given as a value.", "Within 1.5 eV of the Fermi level the density of states, per eV and atom and averaged over about 0.1 eV, is highest (0.63) at the lower end of that range. Within 1.5 eV of the Fermi level it is lowest (0.095) at −0.80 eV."]}, "run_times": {"this_property": ["Our DFT code, r²SCAN single point with density of states (8 atoms, 7×7×7 k-mesh, 13×13×13 k-mesh for the density of states): 9 s on 16 vCPUs (AMD EPYC)."]}}